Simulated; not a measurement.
{"material": "amorphous Hf₆₆Si₂₁Al₁₃ oxide", "family": "amorphous high-κ oxides", "design": {"base": "Hf", "second": "Si", "second_percent": 21, "third": "Al", "third_percent": 13, "fourth": null, "fourth_percent": 0, "nitrogen": 0}, "nominal_atomic_percent": {"Al": 4.43, "Hf": 22.49, "O": 65.93, "Si": 7.16}, "method": "One cell of this glass, which learned potentials quenched from the melt and DFT then relaxed. One cell's values scatter about the glass's. Springs kept the hot anions from pairing. So fast a quench leaves more disorder than a real glass has, and the composition may really crystallise or unmix. VASP then calculated the cells in r²SCAN+rVV10 at one k-point, without spin. A cell counts as relaxed if no force is over 0.15 eV/Å. A learned potential proposes how the ions follow a strain or a field, and directions in which it slides are pinned. That can leave one cell's modulus a fifth too high. The moduli are Voigt's averages, an upper bound. Neighbours are counted within 1.32 times the cation's usual distance to its three nearest anions, and their means are over the cations. The mean bond length averages each kind of bond's median. The formation energy is from the elements' crystals and molecules, whose runs had their own cutoff and k-meshes, with no correction. The electrons' responses are plain r²SCAN's. The spectrum is of independent electrons on a finer mesh, with the empty bands raised by HSE06's shift. Tauc's line is fitted where α is 30,000 to 200,000 per cm, and no gap is given where it ends well below the cells' lowest transitions. The index is at 633 nm, from ε∞ in a finite field, with that spectrum's dispersion.", "check_against_measurements": {"summary": "Against measurements on dense films and bulk glasses of oxides and oxynitrides, this method's mean error, and its root-mean-square error in a change, were: density 1% low and 5% (45 cases); Young's modulus 18% low and 21% (29 cases); index 1% high and 3% (34 cases); dielectric constant κ 3% low and 37% (76 cases); Tauc gap 13% low and 23% (31 cases, and 1 with no value). Over amorphous materials of all sorts, they were 1% high and 2% for 50 bond lengths, and 1% high and 13% for 53 coordination numbers. No formation energy or thermal conductivity was compared.", "properties": {"density": {"bar": "met", "least_change_taken_as_resolved": "12%"}, "Young's modulus": {"bar": "missed, with an error in a change of 21% (23% among films), against a bar of 11% and 64% for predicting no change", "least_change_taken_as_resolved": "26%"}, "refractive index": {"bar": "missed, with an error in a change of 4.1% among films, against a bar of 3.5% and 19% for predicting no change", "least_change_taken_as_resolved": "7%"}, "dielectric constant κ": {"bar": "missed, with an error in a change of 37% (45% among films), against a bar of 15% and 90% for predicting no change", "least_change_taken_as_resolved": "57%"}, "Tauc gap": {"bar": "missed, with an error in a change of 23%, against a bar of 9% and 39% for predicting no change", "least_change_taken_as_resolved": "26%"}, "mean bond length": {"bar": "missed, with an error in a change of 2.7% among films, against a bar of 2% and 22% for predicting no change", "least_change_taken_as_resolved": "4%"}, "mean coordination number": {"bar": "missed, with an error in a change of 13% (15% among films), against a bar of 10% and 69% for predicting no change", "least_change_taken_as_resolved": "17%"}}}, "atoms_in_the_cell": {"Al": 4, "Hf": 22, "O": 64, "Si": 7}, "density_g_per_cm3": 7.486, "youngs_modulus_gpa": 128.421, "mean_coordination": 5.727, "mean_bond_length_angstrom": 2.016, "formation_energy_ev_per_atom": -3.501, "static_dielectric_constant": 14.137, "refractive_index": 1.945, "tauc_gap_ev": 5.701, "bulk_modulus_gpa": 107.255, "shear_modulus_gpa": 49.376, "electronic_dielectric_constant": 3.692, "hse06_gap_between_levels_at_gamma_ev": 5.458, "failures": [], "structure_from_the_learned_potential": {"cubic_cell_side_angstrom": 10.542, "positions_angstrom": {"Al": [[1.193, 8.027, 7.731], [5.1, 8.096, 4.666], [3.956, 8.002, 9.445], [6.828, 6.867, 10.398]], "Hf": [[9.301, 5.713, 7.825], [7.207, 10.535, 5.595], [5.706, 0.042, 8.946], [1.505, 8.585, 0.65], [2.432, 5.574, 8.798], [8.093, 3.932, 0.182], [8.867, 1.8, 8.464], [5.987, 7.196, 7.418], [3.968, 1.758, 5.609], [6.002, 2.546, 3.3], [10.264, 8.655, 4.018], [4.067, 0.926, 1.078], [0.711, 0.666, 6.599], [2.622, 2.451, 8.816], [5.572, 3.77, 8.764], [9.034, 1.74, 2.4], [8.699, 8.994, 8.729], [0.63, 0.93, 0.188], [3.191, 4.08, 1.359], [5.14, 4.79, 5.524], [6.693, 9.563, 2.075], [8.583, 3.164, 5.453]], "O": [[1.958, 5.442, 0.358], [4.154, 7.955, 3.227], [8.141, 5.968, 0.878], [10.051, 4.275, 0.854], [0.744, 10.454, 4.599], [1.774, 3.993, 2.712], [4.304, 5.59, 1.975], [6.187, 5.12, 7.336], [8.002, 1.584, 4.137], [2.287, 2.318, 0.36], [9.98, 3.187, 3.847], [3.921, 9.5, 8.513], [1.152, 4.657, 5.187], [0.682, 1.606, 8.87], [2.54, 1.371, 7.139], [3.436, 5.896, 5.194], [1.769, 2.13, 4.556], [0.879, 9.036, 2.431], [9.715, 10.468, 7.701], [5.722, 1.282, 4.845], [5.742, 0.722, 2.365], [1.833, 3.975, 7.931], [8.182, 8.299, 0.229], [6.355, 9.254, 4.118], [2.409, 10.322, 0.34], [7.719, 0.164, 9.238], [8.902, 9.619, 5.117], [5.029, 0.385, 7.011], [0.513, 1.228, 2.317], [8.423, 10.448, 2.082], [4.511, 1.621, 9.468], [7.09, 9.096, 7.266], [8.831, 7.803, 2.813], [7.018, 2.597, 9.451], [4.701, 2.816, 1.615], [0.95, 7.254, 4.719], [3.543, 7.779, 0.669], [10.081, 2.283, 6.587], [5.368, 10.052, 0.355], [4.153, 6.555, 8.336], [4.329, 3.333, 4.268], [1.905, 9.424, 7.037], [4.497, 8.413, 6.319], [3.763, 4.149, 9.68], [6.039, 7.531, 1.458], [3.017, 0.648, 2.802], [0.268, 5.723, 9.222], [9.015, 5.02, 6.072], [6.809, 3.951, 4.661], [8.951, 3.947, 8.758], [2.037, 7.729, 9.269], [7.817, 6.878, 8.583], [3.35, 10.409, 5.309], [10.517, 6.954, 0.939], [7.637, 1.773, 6.808], [5.785, 8.0, 9.405], [1.663, 6.474, 7.017], [6.386, 5.09, 10.082], [7.558, 3.077, 1.929], [5.981, 6.703, 5.366], [4.495, 3.295, 6.984], [10.539, 9.57, 10.202], [9.322, 1.879, 0.236], [10.017, 7.786, 7.708]], "Si": [[8.939, 7.308, 1.315], [4.494, 7.173, 1.886], [1.026, 3.556, 4.046], [3.657, 9.769, 6.817], [1.6, 0.79, 3.498], [1.86, 6.1, 5.42], [0.343, 5.464, 0.276]]}}, "structure_relaxed_by_dft": {"cubic_cell_side_angstrom": 10.524, "positions_angstrom": {"Al": [[1.178, 8.009, 7.716], [5.088, 8.093, 4.655], [3.939, 8.005, 9.428], [6.814, 6.86, 10.365]], "Hf": [[9.277, 5.707, 7.816], [7.18, 0.009, 5.591], [5.712, 0.008, 8.905], [1.507, 8.563, 0.652], [2.428, 5.565, 8.788], [8.067, 3.935, 0.193], [8.864, 1.801, 8.469], [5.975, 7.191, 7.406], [3.944, 1.77, 5.579], [5.993, 2.539, 3.279], [10.234, 8.645, 4.02], [4.076, 0.923, 1.051], [0.704, 0.664, 6.587], [2.627, 2.442, 8.793], [5.563, 3.755, 8.752], [9.034, 1.738, 2.404], [8.707, 8.994, 8.744], [0.642, 0.928, 0.192], [3.189, 4.064, 1.348], [5.143, 4.782, 5.515], [6.699, 9.539, 2.061], [8.565, 3.157, 5.45]], "O": [[1.952, 5.431, 0.365], [4.141, 7.953, 3.218], [8.128, 5.96, 0.864], [10.023, 4.265, 0.865], [0.729, 10.434, 4.591], [1.764, 3.975, 2.695], [4.301, 5.575, 1.97], [6.186, 5.116, 7.327], [7.985, 1.58, 4.139], [2.294, 2.305, 0.358], [9.963, 3.17, 3.846], [3.893, 9.495, 8.494], [1.159, 4.637, 5.181], [0.691, 1.592, 8.849], [2.542, 1.35, 7.126], [3.435, 5.894, 5.187], [1.772, 2.112, 4.548], [0.878, 9.042, 2.432], [9.702, 10.453, 7.701], [5.696, 1.276, 4.818], [5.762, 0.721, 2.334], [1.822, 3.964, 7.914], [8.16, 8.304, 0.258], [6.351, 9.243, 4.103], [2.412, 10.296, 0.334], [7.717, 0.17, 9.246], [8.886, 9.603, 5.134], [5.013, 0.386, 6.984], [0.528, 1.222, 2.314], [8.439, 10.415, 2.111], [4.523, 1.625, 9.435], [7.056, 9.116, 7.286], [8.802, 7.773, 2.834], [7.019, 2.6, 9.448], [4.707, 2.811, 1.596], [0.946, 7.24, 4.708], [3.532, 7.754, 0.664], [10.059, 2.278, 6.58], [5.358, 10.026, 0.332], [4.149, 6.552, 8.322], [4.312, 3.341, 4.247], [1.888, 9.401, 7.008], [4.489, 8.411, 6.304], [3.754, 4.143, 9.667], [6.031, 7.517, 1.451], [3.037, 0.653, 2.784], [0.258, 5.722, 9.212], [9.001, 5.012, 6.061], [6.795, 3.938, 4.654], [8.944, 3.941, 8.749], [2.029, 7.718, 9.249], [7.798, 6.877, 8.593], [3.324, 10.397, 5.277], [10.499, 6.95, 0.948], [7.612, 1.772, 6.808], [5.768, 8.005, 9.386], [1.659, 6.458, 7.009], [6.357, 5.086, 10.066], [7.552, 3.073, 1.935], [5.972, 6.702, 5.357], [4.49, 3.285, 6.967], [10.52, 9.549, 10.18], [9.318, 1.871, 0.238], [9.989, 7.769, 7.687]], "Si": [[8.919, 7.294, 1.33], [4.487, 7.159, 1.883], [1.028, 3.538, 4.036], [3.632, 9.764, 6.796], [1.615, 0.756, 3.49], [1.855, 6.086, 5.413], [0.337, 5.455, 0.284]]}}, "run_times": ["melt and quench on the learned potential PET-MAD-S 1.6 (with VASP's single points, to correct its pressure), 6 runs (97 to 102 atoms): 5,017 to 14,080 s each on 4 vCPUs (AMD EPYC).", "r²SCAN+rVV10 relaxation in VASP, 6 runs (97 to 102 atoms): 255 to 573 s each on 16 vCPUs (AMD EPYC, Intel Xeon).", "r²SCAN response to a field in VASP, 4 runs (97 to 102 atoms): 669 to 1,142 s each on 16 vCPUs (AMD EPYC, Intel Xeon).", "r²SCAN+rVV10 force constants in VASP, 4 runs (97 to 102 atoms): 450 to 733 s each on 16 vCPUs (AMD EPYC).", "r²SCAN+rVV10 elastic constants in VASP, 6 runs (97 to 102 atoms): 831 to 1,490 s each on 16 vCPUs (AMD EPYC, Intel Xeon).", "HSE06 levels in VASP, 4 runs (97 to 102 atoms): 144 to 270 s each on 16 vCPUs (AMD EPYC, Intel Xeon).", "r²SCAN optical spectrum in VASP, 4 runs (97 to 102 atoms): 358 to 741 s each on 16 vCPUs (AMD EPYC, Intel Xeon)."]}